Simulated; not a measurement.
{"series": "Exchange of F in RhF3 with a co-reactant, in the gas", "what_changes": "the co-reactant", "about": "These values are gathered from the members' own records, and the series may have further members that aren't given here. A pair of members is compared in the methods that have both. The methods disagree on it if two put it in opposite orders, each by more than any stated margin, and it's otherwise too close to tell if one is within that margin. Signs are counted likewise. A percentage is null where the mean size is within the margin. Agreement between methods doesn't show that they're right.", "quantities": [{"quantity": "the reaction's enthalpy at 298 K, in kJ/mol", "methods_and_checks": ["Single points, in Gaussian bases, on PBE0-D3(BJ) structures, with shared vibrational and spin–orbit terms. CCSD(T) is in a triple-zeta basis, with MP2's correction to quadruple zeta. A member may never have been made. The check that follows covers only the members that are marked as within it. On 30 measured exchange enthalpies (nearly all the mean, per ligand, of replacing all of a centre's halides, methyls or hydrides with HF or water), ωB97M-V is off by a mean of 5 kJ/mol (11%), and passes the marks that were set beforehand."], "members": [{"member": "H2, which leaves H on the centre and gives H–F", "note": "The DFT code warned of RhF3 in CCSD(T) (reference not lowest), so that method's value is less sure. CCSD(T) is unsure for RhHF2, whose T1 diagnostic is 0.050. The DFT code warned of RhHF2 in CCSD(T) (reference not lowest), so that method's value is less sure.", "ωB97M-V": -94.2, "PBE0-D3(BJ)": -91.3, "r²SCAN-D4": -66.3, "ωB97M(2)": -85.7, "CCSD(T)": -103.5}, {"member": "SiH4, which leaves H on the centre and gives SiH3–F", "note": "The DFT code warned of RhF3 in CCSD(T) (reference not lowest), so that method's value is less sure. CCSD(T) is unsure for RhHF2, whose T1 diagnostic is 0.050. The DFT code warned of RhHF2 in CCSD(T) (reference not lowest), so that method's value is less sure. Its own record has more doubts.", "ωB97M-V": -204.4, "PBE0-D3(BJ)": -191.4, "r²SCAN-D4": -180.5, "ωB97M(2)": -195.1, "CCSD(T)": -215.0}, {"member": "NH3, which leaves NH2 on the centre and gives H–F", "note": "The methods disagree on the spin of RhF2(NH2): the singlet is lower in ωB97M(2). Every value is for the triplet. The DFT code warned of RhF3 in CCSD(T) (reference not lowest), so that method's value is less sure. CCSD(T) is unsure for RhF2(NH2), whose T1 diagnostic is 0.048.", "ωB97M-V": -57.7, "PBE0-D3(BJ)": -56.2, "r²SCAN-D4": -42.2, "ωB97M(2)": -59.2, "CCSD(T)": -64.5}], "agreement": {"margin": 4.0, "all methods": {"on_each_member's_sign": {"agree": 3, "disagree": 0}, "on_each_pair's_order": {"agree": 3, "disagree": 0}}, "PBE0-D3(BJ) against ωB97M-V": {"on_each_member's_sign": {"agree": 3, "disagree": 0}, "on_each_pair's_order": {"agree": 3, "disagree": 0}, "mean_difference": 5.8, "mean_absolute_difference_as_percent_of_the_mean_size": 4.9, "mean_absolute_difference_in_changes_between_members_as_percent_of_their_mean_size": 7.8}, "r²SCAN-D4 against ωB97M-V": {"on_each_member's_sign": {"agree": 3, "disagree": 0}, "on_each_pair's_order": {"agree": 3, "disagree": 0}, "mean_difference": 22.4, "mean_absolute_difference_as_percent_of_the_mean_size": 18.9, "mean_absolute_difference_in_changes_between_members_as_percent_of_their_mean_size": 8.5}, "ωB97M(2) against ωB97M-V": {"on_each_member's_sign": {"agree": 3, "disagree": 0}, "on_each_pair's_order": {"agree": 3, "disagree": 0}, "mean_difference": 5.43, "mean_absolute_difference_as_percent_of_the_mean_size": 5.4, "mean_absolute_difference_in_changes_between_members_as_percent_of_their_mean_size": 7.4}, "CCSD(T) against ωB97M-V": {"on_each_member's_sign": {"agree": 3, "disagree": 0}, "on_each_pair's_order": {"agree": 3, "disagree": 0}, "mean_difference": -8.9, "mean_absolute_difference_as_percent_of_the_mean_size": 7.5, "mean_absolute_difference_in_changes_between_members_as_percent_of_their_mean_size": 2.6}}}, {"quantity": "the saddle point's enthalpy over the separate reactants at 298 K, in kJ/mol", "methods_and_checks": ["Single points, in Gaussian bases, on PBE0-D3(BJ) structures, with shared vibrational and spin–orbit terms. CCSD(T) is in a triple-zeta basis, with MP2's correction to quadruple zeta. A member may never have been made. The check that follows covers only the members that are marked as within it. A check on 9 measured activation energies (of β-hydride elimination from alkyls of B, Al and Ga, and of the decay of SiH4, Si2H6 and GeH4) missed its marks, as only 5 gave a saddle in PBE0. With ωB97M-V added for such saddles, 9 of the same cases give one, and ωB97M-V is off by a mean of 10 kJ/mol (6.3%), and most on Si2H6, whose saddle lies under its products. Its changes between like molecules are 83% off, and too few are clear for a verdict. Any complex of the two reactants isn't calculated here. Where a Lewis acid meets a base such as NH3 or H2O, the barrier from their complex can be higher by 100 kJ/mol or more."], "members": [{"member": "H2, which leaves H on the centre and gives H–F", "note": "Oxidative addition followed by reductive elimination, a common path on a centre with d electrons to spare, wasn't searched. The DFT code warned of RhF3 in CCSD(T) (reference not lowest), so that method's value is less sure. Its own record has more doubts.", "ωB97M-V": 26.5, "PBE0-D3(BJ)": 16.7, "r²SCAN-D4": 20.4, "ωB97M(2)": 31.5, "CCSD(T)": 29.7}, {"member": "SiH4, which leaves H on the centre and gives SiH3–F", "note": "PBE0-D3(BJ) gave no saddle here that could be followed down to both sides, so for this barrier the structures and vibrations of the saddle and the reactants are ωB97M-V's. The saddle lies below the separate reactants, which first bind to each other. Oxidative addition followed by reductive elimination, a common path on a centre with d electrons to spare, wasn't searched. The DFT code warned of RhF3 in CCSD(T) (reference not lowest), so that method's value is less sure. CCSD(T) is unsure for the saddle, whose T1 diagnostic is 0.048. The DFT code warned of the saddle in CCSD(T) (other roots, reference not lowest), so that method's value is less sure. Its own record has more doubts.", "ωB97M-V": -58.3, "PBE0-D3(BJ)": -58.8, "r²SCAN-D4": -62.5, "ωB97M(2)": -53.6, "CCSD(T)": -54.5}, {"member": "NH3, which leaves NH2 on the centre and gives H–F", "note": "PBE0-D3(BJ) gave no saddle here that could be followed down to both sides, so for this barrier the structures and vibrations of the saddle and the reactants are ωB97M-V's. The saddle lies below the separate reactants, which first bind to each other. In enthalpy the saddle lies below the separate products, so parting those takes more than this barrier. The methods disagree on the spin of RhF2(NH2): the singlet is lower in ωB97M(2). Every value is for the triplet. The DFT code warned of RhF3 in CCSD(T) (reference not lowest), so that method's value is less sure. Its own record has more doubts.", "ωB97M-V": -65.4, "PBE0-D3(BJ)": -65.8, "r²SCAN-D4": -60.0, "ωB97M(2)": -59.3, "CCSD(T)": -68.1}], "agreement": {"margin": 4.0, "all methods": {"on_each_member's_sign": {"agree": 3, "disagree": 0}, "on_each_pair's_order": {"agree": 2, "disagree": 0, "too_close_to_tell": 1}}, "PBE0-D3(BJ) against ωB97M-V": {"on_each_member's_sign": {"agree": 3, "disagree": 0}, "on_each_pair's_order": {"agree": 3, "disagree": 0}, "mean_difference": -3.57, "mean_absolute_difference_as_percent_of_the_mean_size": 7.1, "mean_absolute_difference_in_changes_between_members_as_percent_of_their_mean_size": 10.2}, "r²SCAN-D4 against ωB97M-V": {"on_each_member's_sign": {"agree": 3, "disagree": 0}, "on_each_pair's_order": {"agree": 2, "disagree": 0, "too_close_to_tell": 1}, "mean_difference": -1.63, "mean_absolute_difference_as_percent_of_the_mean_size": 10.5, "mean_absolute_difference_in_changes_between_members_as_percent_of_their_mean_size": 12.5}, "ωB97M(2) against ωB97M-V": {"on_each_member's_sign": {"agree": 3, "disagree": 0}, "on_each_pair's_order": {"agree": 3, "disagree": 0}, "mean_difference": 5.27, "mean_absolute_difference_as_percent_of_the_mean_size": 10.5, "mean_absolute_difference_in_changes_between_members_as_percent_of_their_mean_size": 1.5}, "CCSD(T) against ωB97M-V": {"on_each_member's_sign": {"agree": 3, "disagree": 0}, "on_each_pair's_order": {"agree": 3, "disagree": 0}, "mean_difference": 1.43, "mean_absolute_difference_as_percent_of_the_mean_size": 6.5, "mean_absolute_difference_in_changes_between_members_as_percent_of_their_mean_size": 7.1}}}]}